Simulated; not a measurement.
{"formula": "Ag3IrF7", "space_group": "Cm", "property": "piezoelectric response", "method": {"name": "PBEsol+U (U = 2.5 eV on Ir), from the Berry phases and stresses of strained cells, the Born charges and the vibrations at Γ, at 0 K, in its magnetic order", "program": "dft", "known_error": "In our tests of r²SCAN on three crystals like wurtzite, d₃₃ was 2 to 20% from the measured one, and a soft crystal's coefficients, or those whose electrons' and atoms' parts largely cancel, can be much further off; none of those tests was on a magnet or was in PBEsol+U."}, "notes": ["The coefficients are the independent ones of one domain, in Voigt's notation, with x along a and y in the plane of a and b. e is for a held strain, and d for a free crystal. Both change sign in the inverted crystal.", "The remaining notes are on the crystal's structure and ground state.", "The ground state's two gaps alone don't show whether spin–orbit coupling has inverted the bands.", "The magnetic orders were compared without spin–orbit coupling, which is strong on Ir, and can change which is lowest.", "r²SCAN can choose the wrong magnetic order, or give one to a crystal that really has none."], "caution": "Some of these results are doubtful; see the notes after them.", "structure": {"cell": {"a": 8.263, "b": 7.497, "c": 5.935, "beta": 119.94}, "sites": [["Ag", "2a", 0, 0, 0], ["Ag", "4b", 0.0219, 0.2313, 0.4138], ["Ir", "2a", 0.5185, 0, 0.9295], ["F", "2a", 0.0332, 0, 0.6497], ["F", "2a", 0.3961, 0, 0.1457], ["F", "2a", 0.6548, 0, 0.7325], ["F", "4b", 0.1757, 0.3124, 0.1609], ["F", "4b", 0.3649, 0.1863, 0.7011]], "relaxed_in": "r²SCAN", "starting_structure": "a calculated one from the Alexandria database"}, "values": {"largest_longitudinal_e_C_per_m2": 0.5, "largest_longitudinal_d_pC_per_N": null, "largest_shear_d_pC_per_N": null, "size_of_hydrostatic_d_pC_per_N": 6.0, "largest_longitudinal_g_mV_m_per_N": null, "largest_thickness_coupling_k2_percent": 4.7, "largest_shear_thickness_coupling_k2_percent": null, "largest_clamped_film_e31f_C_per_m2": 0.42, "largest_harvesting_figure_GPa": 2.1, "e_C_per_m2": {"e11": 0.06, "e12": 0.31, "e13": 0.31, "e15": -0.21, "e24": 0.23, "e26": 0.08, "e31": -0.26, "e32": -0.12, "e33": -0.18, "e35": 0.08}, "d_pC_per_N": null, "elastic_constants_GPa": {"C11": 42.1, "C12": 31.2, "C13": 31.7, "C22": 58.7, "C23": 33.7, "C33": 64.7, "C44": 15.4, "C55": 15.3, "C66": 14.9, "C15": -2.3, "C25": -5.3, "C35": -7.5, "C46": -8.1}}, "ground_state": {"method": "r²SCAN", "program": "dft", "energy_above_hull_meV_per_atom": 17, "magnetic_order": "ferromagnetic", "kind_of_order_is_decided_in_this_method": false}, "notes_on_the_results": {"notes": ["Those differ slightly, which adds to the error of any difference between the runs, and can by itself fail a check.", "In r²SCAN the gap is under 0.3 eV, so the crystal was relaxed again in PBEsol+U, with a U of 2.5 eV on Ir. These results are for that crystal, and the structure that is given is the one from which it began. The new cell is 0.3% smaller, and its gap on the k-mesh is 0.44 eV. Part of any difference from a crystal whose values are in another functional is then the functional's.", "The longitudinal e is largest in size along (x, y, z) = (−0.69, 0.00, 0.73), at −0.50 C/m². Of that, +0.04 comes from the electrons with the atoms held, and −0.54 from the atoms' shifts, to which the vibration at 80 cm⁻¹ (48% Ag, 28% Ir and 23% F, by kinetic energy) gives −0.32.", "A plate's most nearly longitudinal thickness vibration has a coupling k² of up to 4.7%, with the plate's normal along (x, y, z) = (−0.79, 0.00, 0.62). Along it, the static permittivity with the cell held is 8.5, and the stiffness against stretching is 63 GPa. A shear thickness vibration's k² is too unsure to count as a result, since a small error in the forces would change it by more than a quarter.", "In a film that its substrate holds in the plane, the transverse coefficient e₃₁,f, which is the charge on its faces for a stretch in the plane, is up to 0.42 C/m² in size, with the film's normal along (x, y, z) = (0.93, 0.29, 0.21). With that normal, e₃₁,f is +0.42 C/m² for a stretch along (x, y, z) = (−0.35, 0.57, 0.75), against +0.11 for one across that. Of the +0.42, −0.11 comes from the electrons with the atoms held, and +0.53 from the atoms' shifts, to which the vibration at 80 cm⁻¹ (48% Ag, 28% Ir and 23% F, by kinetic energy) gives +0.31. The harvesting figure e₃₁,f²/ε is up to 2.1 GPa, with the normal along (x, y, z) = (0.93, 0.29, 0.20), where the film's relative permittivity is 9.5.", "The strain coefficients d are too unsure to count one by one, since together they would change by more than a quarter with C₁₁, C₂₂, … C₆₆ each 1 GPa stiffer and the vibrations stiffer by their likely error. Most of that change comes from the vibrations, the lowest of which is at 48 cm⁻¹. So stiffened, the largest longitudinal d would be 9.3 pC/N, a plate's largest voltage coefficient g would be 97.3 mV m/N and the largest shear coefficient would be 20.9 pC/N. The hydrostatic coefficient, which is the polarisation that an equal pressure on all sides gives, is less sensitive, and is 6.0 pC/N in size.", "Those oversensitive figures came out as follows: the shear k² 6.6%, the largest longitudinal d 13.7 pC/N, a plate's largest g 135.8 mV m/N and the largest shear coefficient 31.5 pC/N.", "Spin–orbit coupling may invert the bands, and these values, which leave it out, could then be far off.", "The remaining notes are on the crystal's structure and ground state.", "The magnetic order is undecided, since the lowest states are too close to rank with confidence.", "The gap depends on the order: in r²SCAN and on the same k-points, another state, with opposed spins and no net moment, has a gap that is 0.10 eV wider.", "Without a U, the gap in r²SCAN of a compound with moments on an open d shell can be several times too narrow.", "Spin–orbit coupling takes the ground state's largest spin moment from 0.47 to 0.31 μB."]}, "run_times": {"this_property": ["PBEsol+U single point, 10 runs (11 atoms, spin-polarised): from 13 s (36 k-points, light settings) to 1.7 min (288 k-points) on 4 vCPUs (Intel Xeon), summing to 6.1 min.", "PBEsol+U search for the lowest filling of the orbitals, 2 runs (11 atoms, 18 k-points, spin-polarised, light settings): 15 to 79 s each on 4 vCPUs (Intel Xeon).", "PBEsol+U single point, 2 runs (11 atoms, spin-polarised): 28 s (36 k-points, light settings) and 50 s (60 k-points) on 4 vCPUs (Intel Xeon).", "PBEsol+U relaxation (11 atoms, 120 k-points, spin-polarised, 10 steps): 20 s on 16 vCPUs (AMD EPYC).", "PBEsol+U single point with band energies, 3 runs (11 atoms, 252 k-points, spin-polarised): from 23 s (bands at 34 k-points) to 55 s (bands at 225 k-points) on 16 vCPUs (Intel Xeon), summing to 1.7 min.", "PBEsol+U DFPT Γ-point phonons, permittivity and Born charges with their ground state (11 atoms, 252 k-points, further k-points of its own for the field's response, spin-polarised): 2.2 min on 16 vCPUs (AMD EPYC).", "PBEsol+U single point with Berry-phase polarisation, 9 runs (11 atoms, 8×8×8 k-mesh, spin-polarised): 28 s to 1.8 min each on 16 vCPUs, summing to 8.0 min.", "Together these used 3.9 vCPU-hours."]}}